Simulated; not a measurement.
{"formula": "ZnCr2S4", "space_group": "Fd-3m", "property": "relaxed structure and ground state", "method": {"name": "r²SCAN+D4", "program": "dft", "in_general": "The crystal is relaxed with density functional theory in a plane-wave PAW code, using r²SCAN+D4, with spin. That is r²SCAN, a meta-GGA functional, with the D4 correction for dispersion forces. DFT starts from a learned potential's guess (PET-MAD or PET-OMat) where that lies near the starting structure, and from the starting structure too where the guess goes far. A few collinear magnetic orders are tried wherever a moment survives, and the relaxation keeps the starting symmetry unless such an order lowers it. All this is at 0 K, for perfectly ordered crystals, without zero-point energy, spin–orbit coupling or a Hubbard U. D4 adds an attraction between pairs of atoms, whose strength goes by their elements, their numbers of neighbours and their estimated charges, and a term for triples. For many elements the pairs' strength can change abruptly with the number of neighbours, which put steps of up to 40 meV per atom in the energies of their measured crystals as we scaled the cells. Such steps turned up with Be, Na, Mg, K, Ca, Cr, Mn, Fe, Co, Ni, Rb, Sr, Tc, Ru, Pd, In, Sn, Cs, Ba, Eu, Re, Os, Tl and Pb, though seldom with some of them. Smaller ones, of up to about 7 meV per atom, also turned up with some of the other elements, most often Mo and W."}, "notes": ["The dispersion term of r²SCAN+D4 can change abruptly with an atom's number of neighbours. As we scaled measured crystals' cells, this put steps of up to 41 meV per atom in the energies of some with Cr. We didn't check this crystal or its elements' references for such a step. One could make its cell and energy wrong."], "caution": "Some of these results are doubtful; see the notes after them.", "structure": {"origin_choice": 2, "cell": {"a": 9.961}, "sites": [["Zn", "8a", 0.125, 0.125, 0.125], ["Cr", "16d", 0.5, 0.5, 0.5], ["S", "32e", 0.2594, 0.2594, 0.2594]], "relaxed_in": "r²SCAN+D4", "starting_structure": "a measured one from the Crystallography Open Database", "before_relaxation": {"space_group": "Fd-3m", "origin_choice": 2, "cell": {"a": 9.974}, "sites": [["Zn", "8a", 0.125, 0.125, 0.125], ["Cr", "16d", 0.5, 0.5, 0.5], ["S", "32e", 0.2596, 0.2596, 0.2596]]}}, "values": {"volume_Å3_per_atom": 17.65, "density_g_per_cm3": 4.0, "formation_energy_eV_per_atom": -1.107, "band_gap_eV": 0.89, "least_direct_gap_eV": 1.03, "magnetic_order": "ferromagnetic", "net_spin_moment_μB_per_formula_unit": 6.0, "largest_atomic_spin_moment_μB": 2.76}, "measured": ["Measured at an unlisted temperature: a = 9.974 Å (Wittlinger et al., Physics and Chemistry of Minerals, 1997; COD 9006521). The relaxed volume is 0.4% smaller. In the measured cell, the relaxed fractional coordinates put every atom within 0.01 Å of its measured place."], "notes_on_the_results": {"notes": ["Relaxed ZnCr₂S₄: space group Fd-3m, 14 atoms in the primitive cell, 17.65 Å³ per atom, 4.00 g/cm³", "Neighbours: Zn has 4 S at 2.32 Å [ZnS₄ tetrahedron]. Cr has 6 S at 2.40 Å [CrS₆ octahedron, angles 85 to 95°]. S has 1 Zn at 2.32 Å and 3 Cr at 2.40 Å. The shortest Cr–Cr distance is 3.52 Å.", "Formation energy: −1.107 eV per atom, from hcp Zn (space group P6_3/mmc), antiferromagnetic bcc Cr (space group Im-3m) and orthorhombic S₈ (space group Fddd).", "Magnetism: undecided, since the lowest states are too close to rank with confidence. One has opposed spins and no net moment, and the results here are for another, which is ferromagnetic, with a net moment of 6.00 μB per formula unit (μ₀M = 0.566 T). The moments within atomic spheres, whose radii are about 0.4 of each atom's shortest bond and so grow with it, are Cr 2.76, S −0.05 μB.", "No state is clearly lower than this one, of those found from six collinear starts. On the structure relaxed from parallel spins, rougher runs with fewer k-points give the states these energies in meV per Cr, by the share of Cr–Cr pairs that are opposed: parallel, 0; 1/3 at 3.52 Å and 2/3 at 6.10 Å, +2.0; 2/3 at 3.52 Å and 1/3 at 6.10 Å, +15.1; half at 3.52 Å and half at 6.10 Å, +17.8. With each relaxed and with the full k-points, the best other state lies 0.2 meV per Cr lower. That is within these runs' error, and here parallel spins are shown. The gap depends on the order: in r²SCAN+D4 and on the same k-points, the other state, with opposed spins and no net moment, has a gap that is 0.67 eV wider. The list leaves out further states, from +24 up.", "Band gap (r²SCAN+D4): 0.89 eV, from the top of the valence bands at a point near k = (0.44, 0.44, 0) in the majority spin to the bottom of the conduction bands at Γ in the other. The least direct gap within one spin is 1.03 eV, at Γ. Here k is in the reciprocal axes of the conventional cell."]}, "run_times": {"this_calculation": ["r²SCAN+D4 single point, 8 runs: from 5 s (14 atoms, 4×4×4 k-mesh, light settings) to 17 s (28 atoms, 32 k-points, spin-polarised, light settings) on 4 vCPUs (AMD EPYC), summing to 82 s.", "r²SCAN+D4 single point (28 atoms, 108 k-points, spin-polarised): 13 s on 16 vCPUs (AMD EPYC).", "r²SCAN+D4 relaxation (14 atoms, 4×4×4 k-mesh, spin-polarised, 5 steps): 11 s on 4 vCPUs (AMD EPYC).", "r²SCAN+D4 relaxation (28 atoms, 36 k-points, spin-polarised, 4 steps): 12 s on 16 vCPUs (AMD EPYC).", "r²SCAN+D4 single point with band energies (14 atoms, 6×6×6 k-mesh, bands at 30 k-points, spin-polarised): 9 s on 16 vCPUs (AMD EPYC).", "r²SCAN+D4 single point with band energies (14 atoms, 6×6×6 k-mesh, bands at 9 k-points, spin-polarised): 12 s on 4 vCPUs (AMD EPYC).", "Together these used 16 vCPU-minutes."]}}